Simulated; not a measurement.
{"formula": "Fr2NaPmCl6", "space_group": "Fm-3m", "property": "relaxed structure and formation energy", "method": {"name": "r²SCAN+rVV10", "program": "our DFT code", "known_error": "On compounds with a large volume per atom in our tests, it missed measured formation enthalpies by 0.06 eV per atom and volumes by 1.7% on average."}, "notes": ["DFT took every step of the relaxation. No distortion of lower symmetry was looked for, except any that an order of spins or orbitals brings, so the crystal may be unstable against one.", "The values with spin–orbit coupling rest on a further run, with no atom moved. All the others leave it out.", "The hull is built from a list of measured and predicted phases of these elements, in the same method. Most of those were relaxed by a learned potential and then loosely by DFT, which in a few left the potential's cell as it was.", "The density takes Pm's mass number as 145.", "Our list of phases has no other structure of this formula, so none was compared.", "Nearly all the compounds of Fr from which the hull is built are copies of like elements' compounds, so a missing competing phase is likelier than usual.", "Pm is calculated as trivalent, with its 4f electrons held in the core, so their moment and levels are left out. Its PAW file is pslibrary's, regenerated with an added f projector that was set by agreement with VASP.", "Holding 4f in the core leaves false steps in formation energy from one lanthanide to the next. The energy above the hull mostly cancels these steps. A frozen 4f shell overstates the lanthanides' contraction. In our r²SCAN tests against measured cells, insulators' volumes were typically 2% too large with Pr or Nd and 1 to 2% too small with Dy to Tm, against 0.5% too large with Y, La or Lu.", "The gap in r²SCAN+rVV10 is usually too narrow, but the 4f levels that are left out, above all Pr's and Tb's, can really lie inside a wide gap, and make the real one narrower still.", "Its values with spin–orbit coupling are our DFT code's without it, plus the changes that VASP finds in r²SCAN, since our DFT code can't add it with our PAW files that hold 4f electrons in the core."], "structure": {"cell": {"a": 10.828}, "sites": [["Fr", "8c", 0.25, 0.25, 0.25], ["Na", "4a", 0, 0, 0], ["Pm", "4b", 0.5, 0.5, 0.5], ["Cl", "24e", 0.2508, 0, 0]], "relaxed_in": "r²SCAN+rVV10", "before_relaxation": {"source": "a guess, made by putting other elements into another crystal's structure, with its cell estimated from like compounds, by learned potentials and a fit to DFT's volumes", "space_group": "Fm-3m", "cell": {"a": 11.013}, "sites": [["Fr", "8c", 0.25, 0.25, 0.25], ["Na", "4a", 0, 0, 0], ["Pm", "4b", 0.5, 0.5, 0.5], ["Cl", "24e", 0.254, 0, 0]]}}, "values": {"formation_energy_eV_per_atom": -2.496, "energy_above_hull_meV_per_atom": 0, "band_gap_eV": 5.48, "gap_is_direct": true, "least_direct_gap_eV": 5.48, "density_g_per_cm3": 4.33, "volume_Å3_per_atom": 31.73, "magnetic_order_without_4f_moments": "none", "formation_energy_with_spin_orbit_eV_per_atom": -2.492, "band_gap_with_spin_orbit_eV": 5.41, "least_direct_gap_with_spin_orbit_eV": 5.41, "dimensions_of_bonding": 3, "is_polar": false, "nearest_neighbours_Å": {"Pm–Cl": 2.7, "Na–Cl": 2.72, "Fr–Cl": 3.83}, "neighbours": {"Fr": "12 Cl at 3.83 Å [FrCl₁₂ cuboctahedron]", "Na": "6 Cl at 2.72 Å [NaCl₆ octahedron]", "Pm": "6 Cl at 2.70 Å [PmCl₆ octahedron]", "Cl": "1 Pm at 2.70 Å, 1 Na at 2.72 Å and 4 Fr at 3.83 Å"}, "lowest_mixture_of_other_formulas": [{"formula": "Fr3PmCl6", "space_group": "C2/c", "share_of_atoms": 0.6, "formation_energy_eV_per_atom": -2.502, "structure_is_by_analogy": true}, {"formula": "NaCl", "space_group": "Fm-3m", "share_of_atoms": 0.2, "formation_energy_eV_per_atom": -2.147, "structure_is_from": "the Materials Project"}, {"formula": "FrPm2Cl7", "space_group": "Pnma", "share_of_atoms": 0.2, "formation_energy_eV_per_atom": -2.68, "structure_is_by_analogy": true}], "energy_above_that_mixture_meV_per_atom": -30}, "notes_on_the_results": {"notes": ["Through its 6 Cl, Na shares corners with 6 Pm. Through its 6 Cl, Pm shares corners with 6 Na. That count leaves out Fr.", "The formation energy is relative to bcc Fr (a calculated form, as the solid has never been made), bcc Na, double hcp Pm and Cl₂ molecules.", "The relaxed crystal is itself among the listed phases, one built by analogy with a form of Cs₂NaSmCl₆.", "Promethium and francium have no stable isotopes, so this crystal is radioactive.", "No moments survive from a start with parallel spins.", "The band gap is direct, at Γ.", "In VASP's r²SCAN, the gap with spin–orbit coupling is 5.45 eV, against 5.53 eV without it."]}, "run_times": {"relaxation_and_ground_state": ["Our DFT code, r²SCAN+rVV10 single point, 2 runs (10 atoms): 24 s (5×5×5 k-mesh) and 48 s (3×3×3 k-mesh, spin-polarised) on 4 vCPUs (Intel Xeon).", "Our DFT code, r²SCAN+rVV10 relaxation (10 atoms, 3×3×3 k-mesh, 6 steps): 74 s on 4 vCPUs (Intel Xeon).", "Our DFT code, r²SCAN+rVV10 single point with band energies, 2 runs (10 atoms, 3×3×3 k-mesh): 21 s (bands at 20 k-points) and 23 s (bands at 2 k-points) on 4 vCPUs (Intel Xeon)."]}}